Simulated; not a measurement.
{"formula": "ThH2Se", "space_group": "Pmmn", "property": "orbital make-up of the electronic states", "method": {"name": "r²SCAN, with Löwdin's projections of the states", "program": "our DFT code", "known_error": "In our tests on 61 crystals, our DFT code and VASP agreed within 0.05 eV on a centre and 1 point on a share nine times in ten, but another choice of orbitals often changes a share by 10 to 60% of itself, and typically moves a centre by 0.1 eV, or by 0.3 for an early metal's d and 0.7 for a metal's p."}, "notes": ["Our DFT code projects the states on free atoms' orbitals, made orthogonal by Löwdin's method, and our own script averages over energy, so counts and shares are approximate.", "A shell's centre is the mean energy of the middle 80% of its filled states, over all its element's atoms, and its marks are the means around their 10% and 90% points. Its count includes its share of the bonds, so a formally empty shell has one too.", "Energies are from the valence-band top, and states are counted down to −12 eV, or −17 for Th 6d and Se 4p. A shell may have gaps between its marks, so its centre is a mean and needn't be a level. Weight in a distant band can pull a mark far out, and the centre too.", "The shares of the highest filled and the lowest empty state are means over any states that are degenerate with them. Those within 0.3 eV can differ, since a flatter band nearby can outweigh that state.", "In reality the 5f states of Th are much changed by spin–orbit coupling and by correlation, which are left out, so their figures are only a rough guide.", "The rest of the states lies in shells that aren't named, such as most elements' outer s, or in no orbital, as between the atoms. Most metals' empty p shells aren't projected on, so their neighbours' counts and shares take in part of that weight.", "The d shell of Th is wide enough to take in part of the neighbours' states, so its weight in the filled states can be too high.", "The f shell of Th is empty in the free atom, so its count is mixed in from other states, and its weight in the filled states depends much on the projection.", "r²SCAN puts the empty f levels of Th too low, so their share of the lowest empty states can be too high.", "These states are calculated without spin–orbit coupling, which would split Se 4p, Th 5f and Th 6d.", "The remaining notes are on the crystal's structure and ground state.", "The gap in r²SCAN is typically 20 to 30% too narrow, by our tests."], "values": {"filled_shells": {"Th 6d": {"electrons_per_atom": 2.3, "centre_eV": null, "lower_mark_eV": null, "upper_mark_eV": -1.5}, "Th 5f": {"electrons_per_atom": 0.6, "centre_eV": -1.9, "lower_mark_eV": -3.7, "upper_mark_eV": -0.9}, "H 1s": {"electrons_per_atom": 1.0, "centre_eV": -3.51, "lower_mark_eV": -5.3, "upper_mark_eV": -1.3}, "Se 4p": {"electrons_per_atom": 4.5, "centre_eV": -2.13, "lower_mark_eV": -4.2, "upper_mark_eV": -1.0}}, "shares_within_0.3_eV_of_the_valence_band_top_percent": {"Se 4p": 61, "H 1s": 14, "Th 5f": 13, "Th 6d": 10, "the rest": 3}, "shares_within_0.3_eV_of_the_conduction_band_bottom_percent": {"Th 6d": 72, "Th 5f": 26, "the rest": 2}, "shares_of_the_highest_filled_state_percent": {"Se 4p": 60, "H 1s": 14, "Th 6d": 12, "Th 5f": 11, "the rest": 3}, "shares_of_the_lowest_empty_state_percent": {"Th 6d": 85, "Th 5f": 13, "the rest": 1}}, "structure": {"origin_choice": 2, "cell": {"a": 3.927, "b": 5.888, "c": 5.15}, "sites": [["Th", "2a", 0.25, 0.25, 0.1698], ["H", "4e", 0.25, 0.5529, 0.892], ["Se", "2b", 0.25, 0.75, 0.3793]], "relaxed_in": "r²SCAN", "starting_structure": "a calculated one from the Alexandria database"}, "ground_state": {"method": "r²SCAN", "program": "our DFT code", "energy_above_hull_meV_per_atom": 0, "magnetic_order": "none"}, "notes_on_the_results": {"notes": ["Part of Th 6d lies far down, among the s bands, which pull its lower mark down to −8.0 eV, and can pull its centre too, which comes out at −3.46 eV, so neither is given as a value."]}, "run_times": {"this_property": ["Our DFT code, r²SCAN single point with density of states (8 atoms, 175 k-points, 1,540-point k-mesh for the density of states): 11 s on 16 vCPUs (Intel Xeon)."]}}